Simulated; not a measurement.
{"formula": "Cu2ZnF8", "space_group": "P4/mcc", "property": "orbital make-up of the electronic states", "method": {"name": "r²SCAN, with Löwdin's projections of the states", "program": "our DFT code", "known_error": "In our tests on 61 crystals, our DFT code and VASP agreed within 0.05 eV on a centre and 1 point on a share nine times in ten, but another choice of orbitals often changes a share by 10 to 60% of itself, and typically moves a centre by 0.1 eV, or by 0.3 for an early metal's d and 0.7 for a metal's p."}, "notes": ["Our DFT code projects the states on free atoms' orbitals, made orthogonal by Löwdin's method, and our own script averages over energy, so counts and shares are approximate.", "A shell's centre is the mean energy of the middle 80% of its filled states, over all its element's atoms, and its marks are the means around their 10% and 90% points. Its count includes its share of the bonds, so a formally empty shell has one too.", "What a shell has below the lowest energy that is counted, as in the 2s bands of N, O and F, is left out, so its count can be short.", "In our tests against measurement (in arXiv:1505.05245 and arXiv:2007.11150), r²SCAN put the d states of Zn and Cd 1.6 to 3.2 eV too high.", "Energies are from the valence-band top, and states are counted down to −12 eV, or −17 for Zn 3d. A shell may have gaps between its marks, so its centre is a mean and needn't be a level. Weight in a distant band can pull a mark far out, and the centre too.", "The shares of the highest filled and the lowest empty state are means over any states that are degenerate with them. Those within 0.3 eV can differ, since a flatter band nearby can outweigh that state.", "The rest of the states lies in shells that aren't named, such as most elements' outer s, or in no orbital, as between the atoms. Most metals' empty p shells aren't projected on, so their neighbours' counts and shares take in part of that weight.", "The remaining notes are on the crystal's structure and ground state.", "In our tests on oxides and fluorides of Cu or Ag that is beyond divalent, the gap in r²SCAN was typically 45 to 65% narrower than HSE06's, which may itself be too wide."], "structure": {"cell": {"a": 5.22, "c": 9.495}, "sites": [["Zn", "2a", 0, 0, 0.25], ["Cu", "4e", 0, 0.5, 0], ["F", "16n", 0.1532, 0.3113, 0.1286]], "relaxed_in": "r²SCAN", "starting_structure": "a guess, made by putting other elements into a known structure and scaling its cell"}, "values": {"filled_shells": {"Zn 3d": {"electrons_per_atom": 9.9, "centre_eV": -3.16, "lower_mark_eV": -4.5, "upper_mark_eV": -1.5}, "Cu 3d": {"electrons_per_atom": 8.8, "centre_eV": -2.13, "lower_mark_eV": -5.0, "upper_mark_eV": -0.3}, "F 2p": {"electrons_per_atom": 5.6, "centre_eV": -2.4, "lower_mark_eV": -5.0, "upper_mark_eV": -0.5}}, "shares_within_0.3_eV_of_the_valence_band_top_percent": {"F 2p": 51, "Cu 3d": 44, "Zn 3d": 3, "the rest": 2}, "shares_within_0.3_eV_of_the_conduction_band_bottom_percent": {"F 2p": 49, "Cu 3d": 47, "Zn 3d": 1, "the rest": 4}, "shares_of_the_highest_filled_state_percent": {"Cu 3d": 49, "F 2p": 49, "the rest": 2}, "shares_of_the_lowest_empty_state_percent": {"F 2p": 48, "Cu 3d": 47, "the rest": 5}}, "ground_state": {"method": "r²SCAN", "program": "our DFT code", "energy_above_hull_meV_per_atom": 125, "magnetic_order": "none"}, "notes_on_the_results": {"notes": ["The remaining notes are on the crystal's structure and ground state.", "Another structure of this formula, one built by analogy with a form of ZnAu₂F₈, in space group P2_1/c, lies 31 meV per atom below the crystal."]}, "run_times": {"this_property": ["Our DFT code, r²SCAN single point with density of states (22 atoms, 75 k-points, 726-point k-mesh for the density of states): 18 s on 16 vCPUs (AMD EPYC)."]}}